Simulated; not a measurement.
{"formula": "Be2SiO4", "space_group": "R-3", "property": "orbital make-up of the electronic states", "method": {"name": "r²SCAN, with Löwdin's projections of the states", "program": "our DFT code", "known_error": "In our tests on 61 crystals, our DFT code and VASP agreed within 0.05 eV on a centre and 1 point on a share nine times in ten, but another choice of orbitals often changes a share by 10 to 60% of itself, and typically moves a centre by 0.1 eV, or by 0.3 for an early metal's d and 0.7 for a metal's p."}, "notes": ["Our DFT code projects the states on free atoms' orbitals, made orthogonal by Löwdin's method, and our own script averages over energy, so counts and shares are approximate.", "A shell's centre is the mean energy of the middle 80% of its filled states, over all its element's atoms, and its marks are the means around their 10% and 90% points. Its count includes its share of the bonds, so a formally empty shell has one too.", "What a shell has below the lowest energy that is counted, as in the 2s bands of N, O and F, is left out, so its count can be short.", "Energies are from the valence-band top, and states are counted down to −12 eV. A shell may have gaps between its marks, so its centre is a mean and needn't be a level. Weight in a distant band can pull a mark far out, and the centre too.", "The shares of the highest filled and the lowest empty state are means over any states that are degenerate with them. Those within 0.3 eV can differ, since a flatter band nearby can outweigh that state.", "The remaining notes are on the crystal's structure and ground state.", "The gap in r²SCAN is typically 20 to 30% too narrow, by our tests."], "caution": "Some of these results are doubtful; see the notes after them.", "values": {"filled_shells": {"Si 3p": {"electrons_per_atom": 0.9, "centre_eV": -4.59, "lower_mark_eV": -6.0, "upper_mark_eV": -2.3}, "O 2p": {"electrons_per_atom": 5.1, "centre_eV": -3.08, "lower_mark_eV": -6.1, "upper_mark_eV": -0.8}}, "shares_within_0.3_eV_of_the_valence_band_top_percent": {"O 2p": 98, "Si 3p": 1, "the rest": 2}, "shares_within_0.3_eV_of_the_conduction_band_bottom_percent": {"O 2p": 4, "Si 3p": 3, "the rest": 94}, "shares_of_the_highest_filled_state_percent": {"O 2p": 98, "the rest": 1}, "shares_of_the_lowest_empty_state_percent": {"O 2p": 2, "Si 3p": 1, "the rest": 97}}, "structure": {"cell": {"a": 12.465, "c": 8.241}, "sites": [["Be", "18f", 0.0156, 0.21, 0.4156], ["Be", "18f", 0.0174, 0.2117, 0.0844], ["Si", "18f", 0.0159, 0.2115, 0.7499], ["O", "18f", 0, 0.6671, 0.5834], ["O", "18f", 0.0868, 0.2089, 0.5847], ["O", "18f", 0.0881, 0.2095, 0.2498], ["O", "18f", 0.0877, 0.2098, 0.9152]], "relaxed_in": "r²SCAN", "starting_structure": "a measured one from the Crystallography Open Database"}, "ground_state": {"method": "r²SCAN", "program": "our DFT code", "energy_above_hull_meV_per_atom": 0, "magnetic_order": "none"}, "notes_on_the_results": {"notes": ["The rest of the states lies in shells that aren't named, such as most elements' outer s, or in no orbital, as between the atoms. At the conduction-band bottom it is so large that the named shells are a poor description."]}, "run_times": {"this_property": ["Our DFT code, r²SCAN single point with density of states (42 atoms, 4×4×4 k-mesh, 9×9×9 k-mesh for the density of states): 43 s on 16 vCPUs (AMD EPYC)."]}}